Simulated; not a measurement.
{"formula": "DyHoMgS4", "space_group": "Imma", "property": "refractive index and optical absorption", "method": {"name": "r²SCAN by independent particles, moved to HSE06's gap, without excitons, local fields, phonons or spin–orbit coupling", "program": "our DFT code", "known_error": "We have no test with 4f electrons held in the core, and in our tests on 54 other crystals with direct gaps over 1.2 eV, it missed the refractive index measured below the gap by 3% on average."}, "notes": ["The 4f electrons of Dy and Ho are held in the core, so every transition from or to them is missing, and the real crystal can absorb light below these onsets.", "The onsets share the error of HSE06's gap. In our tests on six semiconductors with 4f electrons in the core, HSE06's gap was narrower than the measured one, mostly an edge of absorption, by 0.35 eV on average and by up to 0.6.", "The remaining notes are on the crystal's structure and ground state.", "Dy and Ho are calculated as trivalent, with their 4f electrons held in the core, so those moments and levels are left out. Their PAW files are pslibrary's, regenerated with an added f projector that was set by agreement with VASP.", "The gap in r²SCAN is usually too narrow, but the 4f levels that are left out, above all Pr's and Tb's, can really lie inside a wide gap, and make the real one narrower still."], "values": {"refractive_index_at_long_wavelengths": 2.25, "electronic_permittivity": 5.06, "refractive_index_at_589_nm": 2.36, "birefringence_at_long_wavelengths": 0.0, "birefringence_at_589_nm": 0.001, "abbe_number": null, "onset_of_direct_absorption_at_1_per_μm_eV": 3.48, "onset_above_band_gap_eV": 0.75, "onset_of_direct_absorption_at_10_per_μm_eV": 3.84, "direct_absorption_at_589_nm_per_μm": 0, "efficiency_of_an_ideal_solar_cell_0.5_μm_thick_by_direct_absorption_percent": 1.5}, "structure": {"cell": {"a": 7.849, "b": 7.858, "c": 11.107}, "sites": [["Dy", "4a", 0, 0, 0], ["Ho", "4c", 0.25, 0.25, 0.25], ["Mg", "4e", 0, 0.25, 0.625], ["S", "8h", 0, 0.0101, 0.2459], ["S", "8i", 0.2415, 0.25, 0.0052]], "relaxed_in": "r²SCAN", "starting_structure": "a calculated one from the Alexandria database"}, "ground_state": {"method": "r²SCAN", "program": "our DFT code", "energy_above_hull_meV_per_atom": 8, "magnetic_order_without_4f_moments": "none"}, "notes_on_the_results": {"notes": ["Every transition is moved up by 0.49 eV, which makes the least direct gap 2.73 eV, as in HSE06. That is also its band gap.", "The transition across r²SCAN's least direct gap, at Γ, is weak: its Kane energy 2|p|²/m is 0.03 eV, as a mean over polarisations (0.04 along a, 0.03 along b and 0.03 along c). That is summed over the 3 transitions within about 0.03 eV of the lowest. The first transition at that point whose mean Kane energy is 1 eV or more lies 1.05 eV higher.", "Direct absorption that is under 1 per μm, but can still matter in a thick piece, begins at the least direct gap of 2.73 eV.", "The polarisations' onsets lie close together: their spread, from where one reaches 1 per μm to where all do, is 0.03 eV.", "Up to 10 eV, the mean ε₂, smoothed by 0.1 eV, has peaks of 6.4 at 4.6 eV and 9.4 at 7.7 eV.", "The mean index rises by 0.0938 from 656 to 486 nm, for an Abbe number of 14.5, which doesn't count, since the crystal absorbs at or near those wavelengths.", "Sunlight (AM1.5G) offers 3.7 mA/cm² above the band gap of 2.73 eV, of which a film 500 nm thick on a mirror, with no reflection at its front, absorbs 0.7. With only the radiative loss of a perfect absorber with that gap, a film's efficiency would be 1.5%."]}, "run_times": {"this_property": ["Our DFT code, HSE06 single point with band energies (14 atoms, 3×3×3 k-mesh, bands at 4 k-points): 54 s on 16 vCPUs (AMD EPYC).", "Our DFT code, r²SCAN single point with independent-particle optics (14 atoms, 48 k-points, 139 bands, k·p interpolation between the k-points): 1.7 min on 4 vCPUs (Intel Xeon).", "Our DFT code, r²SCAN single point with independent-particle optics (14 atoms, 48 k-points, 1 k-point for the optics, 45 empty bands): 17 s on 4 vCPUs (Intel Xeon).", "Together these used 22 vCPU-minutes."]}}